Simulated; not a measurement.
{"material": "amorphous Sn₅₈Ga₃₃Ge₉ oxide", "family": "amorphous oxide semiconductors", "design": {"base": "Sn", "second": "Ge", "second_percent": 9, "third": "Ga", "third_percent": 33, "fourth": null, "fourth_percent": 0}, "nominal_atomic_percent": {"Ga": 11.64, "Ge": 3.17, "O": 64.73, "Sn": 20.46}, "method": "One cell of this glass, which learned potentials quenched from the melt and DFT then relaxed. One cell's values scatter about the glass's. Springs kept the hot anions from pairing. So fast a quench leaves more disorder than a real glass has, and the composition may really crystallise or unmix. VASP then calculated the cells in r²SCAN+rVV10 at one k-point, without spin. A cell counts as relaxed if no force is over 0.15 eV/Å. A learned potential proposes how the ions follow a strain or a field, and directions in which it slides are pinned. That can leave one cell's modulus a fifth too high. The moduli are Voigt's averages, an upper bound. Neighbours are counted within 1.32 times the cation's usual distance to its three nearest anions, and their means are over the cations. The mean bond length averages each kind of bond's median. The formation energy is from the elements' crystals and molecules, whose runs had their own cutoff and k-meshes, with no correction. The electrons' responses are plain r²SCAN's. ε∞ is from our DFT code, by perturbation theory on a 3×3×3 mesh, with the cells as VASP had relaxed them. The ions' part of κ is VASP's, with Born charges from a finite field at one k-point. The spectrum is VASP's, of independent electrons on a 3×3×3 mesh, with the empty bands raised by HSE06's shift. Tauc's line is fitted where α is 30,000 to 200,000 per cm, and no gap is given where it ends well below the cells' lowest transitions. The index is at 633 nm, from our DFT code's ε∞, with that spectrum's dispersion.", "check_against_measurements": {"summary": "Against measurements on dense films and bulk glasses of oxides and oxynitrides, this method's mean error, and its root-mean-square error in a change, were: density 1% low and 5% (45 cases); Young's modulus 18% low and 21% (29 cases); index 1% high and 3% (34 cases); dielectric constant κ 3% low and 37% (76 cases); Tauc gap 13% low and 23% (31 cases, and 1 with no value). Over amorphous materials of all sorts, they were 1% high and 2% for 50 bond lengths, and 1% high and 13% for 53 coordination numbers. No formation energy or thermal conductivity was compared. Those cases had ε∞ from VASP's finite field at one k-point, so the index and κ with our DFT code's ε∞ haven't been compared with measurements.", "properties": {"density": {"bar": "met", "least_change_taken_as_resolved": "12%"}, "Young's modulus": {"bar": "missed, with an error in a change of 21% (23% among films), against a bar of 11% and 64% for predicting no change", "least_change_taken_as_resolved": "26%"}, "refractive index": {"bar": "missed, with an error in a change of 4.1% among films, against a bar of 3.5% and 19% for predicting no change", "least_change_taken_as_resolved": "7%"}, "dielectric constant κ": {"bar": "missed, with an error in a change of 37% (45% among films), against a bar of 15% and 90% for predicting no change", "least_change_taken_as_resolved": "57%"}, "mean bond length": {"bar": "missed, with an error in a change of 2.7% among films, against a bar of 2% and 22% for predicting no change", "least_change_taken_as_resolved": "4%"}, "mean coordination number": {"bar": "missed, with an error in a change of 13% (15% among films), against a bar of 10% and 69% for predicting no change", "least_change_taken_as_resolved": "17%"}}}, "atoms_in_the_cell": {"Ga": 12, "Ge": 3, "O": 66, "Sn": 21}, "density_g_per_cm3": 6.117, "youngs_modulus_gpa": 133.312, "mean_coordination": 5.472, "mean_bond_length_angstrom": 2.005, "formation_energy_ev_per_atom": -1.814, "static_dielectric_constant": 13.984, "refractive_index": 2.063, "bulk_modulus_gpa": 117.612, "shear_modulus_gpa": 50.84, "electronic_dielectric_constant": 4.075, "hse06_gap_between_levels_at_gamma_ev": 2.397, "failures": [], "structure_from_the_learned_potential": {"cubic_cell_side_angstrom": 10.799, "positions_angstrom": {"Ga": [[6.649, 5.053, 1.227], [8.133, 1.218, 5.335], [0.751, 1.712, 2.88], [0.65, 10.789, 5.997], [4.192, 7.068, 7.56], [0.938, 4.607, 2.998], [10.604, 3.065, 5.378], [9.748, 6.711, 1.52], [1.362, 3.43, 10.773], [9.625, 8.911, 6.9], [10.237, 2.198, 8.154], [6.662, 4.909, 8.533]], "Ge": [[2.857, 2.175, 4.898], [5.937, 5.739, 4.583], [5.925, 2.932, 5.858]], "O": [[2.688, 2.636, 6.631], [4.35, 6.016, 3.874], [10.783, 8.292, 8.314], [8.362, 4.195, 1.459], [10.723, 8.136, 2.282], [3.376, 10.087, 1.414], [5.887, 8.79, 3.036], [5.474, 6.487, 1.189], [10.508, 6.363, 10.706], [1.362, 3.889, 4.63], [5.896, 6.572, 8.246], [3.653, 8.103, 6.082], [0.629, 3.283, 1.765], [8.337, 7.871, 9.431], [2.225, 5.068, 0.496], [0.922, 5.799, 8.539], [4.903, 9.001, 8.044], [7.726, 9.222, 6.787], [9.204, 7.019, 6.731], [5.405, 10.035, 5.172], [1.959, 10.038, 7.049], [4.934, 1.719, 10.147], [0.855, 6.699, 5.434], [10.479, 9.426, 5.143], [1.092, 1.327, 8.588], [6.677, 4.242, 10.319], [5.272, 0.88, 2.44], [10.1, 5.575, 2.971], [8.382, 2.053, 8.86], [3.027, 7.498, 1.011], [3.286, 7.352, 9.188], [9.518, 1.85, 6.296], [1.403, 8.725, 10.592], [0.425, 10.678, 2.505], [8.552, 4.921, 8.772], [7.207, 2.575, 4.44], [8.07, 1.721, 0.738], [7.973, 6.705, 1.204], [2.5, 1.963, 0.264], [4.791, 3.988, 1.653], [6.93, 5.188, 3.239], [10.512, 3.221, 9.918], [1.009, 1.429, 4.919], [3.253, 5.688, 6.589], [6.311, 7.156, 5.474], [3.284, 0.359, 4.915], [2.082, 6.028, 2.98], [6.292, 4.667, 5.886], [9.841, 2.334, 3.629], [8.616, 7.876, 3.98], [2.759, 8.72, 3.592], [9.226, 4.529, 5.106], [5.748, 8.823, 10.553], [10.229, 10.603, 7.463], [0.11, 3.681, 7.14], [8.289, 9.551, 1.493], [8.106, 10.53, 4.234], [4.477, 0.931, 7.704], [10.392, 10.693, 10.413], [5.864, 3.347, 7.822], [7.165, 10.525, 9.226], [2.581, 3.641, 9.113], [4.539, 2.854, 4.799], [6.681, 1.38, 6.511], [2.853, 10.449, 9.45], [2.663, 2.06, 3.032]], "Sn": [[3.726, 5.721, 1.83], [9.743, 6.536, 8.703], [4.336, 10.2, 3.373], [3.921, 10.106, 6.598], [3.093, 1.676, 9.017], [6.767, 8.551, 8.53], [2.683, 6.942, 4.789], [1.945, 4.384, 7.36], [8.519, 0.042, 10.699], [3.757, 8.974, 10.397], [9.801, 6.433, 4.917], [6.717, 8.179, 1.357], [9.627, 9.591, 3.253], [1.675, 6.679, 10.2], [1.686, 9.041, 1.856], [6.32, 1.493, 8.58], [6.99, 8.886, 4.892], [4.177, 2.078, 1.362], [0.821, 10.075, 8.959], [8.444, 3.762, 3.392], [8.573, 3.355, 10.427]]}}, "structure_relaxed_by_dft": {"cubic_cell_side_angstrom": 10.771, "positions_angstrom": {"Ga": [[6.586, 4.986, 1.218], [8.119, 1.185, 5.312], [0.769, 1.708, 2.848], [0.51, 0.135, 6.051], [4.184, 7.061, 7.531], [0.933, 4.605, 2.984], [10.592, 3.059, 5.339], [9.72, 6.697, 1.519], [1.371, 3.434, 10.73], [9.609, 8.87, 6.903], [10.213, 2.197, 8.158], [6.638, 4.894, 8.484]], "Ge": [[2.871, 2.18, 4.872], [5.904, 5.718, 4.595], [5.925, 2.928, 5.867]], "O": [[2.683, 2.619, 6.614], [4.321, 5.993, 3.859], [0.062, 8.221, 8.291], [8.305, 4.139, 1.449], [10.707, 8.101, 2.31], [3.382, 10.098, 1.406], [5.864, 8.745, 3.025], [5.45, 6.461, 1.161], [10.49, 6.324, 10.684], [1.381, 3.939, 4.638], [5.888, 6.568, 8.234], [3.567, 8.107, 6.089], [0.634, 3.285, 1.744], [8.356, 7.9, 9.392], [2.249, 5.074, 0.468], [0.929, 5.75, 8.509], [4.883, 8.993, 8.026], [7.703, 9.197, 6.758], [9.163, 6.982, 6.727], [5.381, 10.002, 5.175], [1.892, 10.1, 7.014], [4.933, 1.684, 10.137], [0.828, 6.717, 5.421], [10.401, 9.476, 5.17], [1.084, 1.321, 8.579], [6.631, 4.201, 10.266], [5.305, 0.874, 2.44], [10.037, 5.537, 2.972], [8.352, 2.106, 8.76], [3.05, 7.514, 1.017], [3.292, 7.332, 9.172], [9.625, 1.678, 6.221], [1.368, 8.693, 10.586], [0.436, 10.645, 2.504], [8.522, 4.923, 8.752], [7.205, 2.57, 4.445], [8.017, 1.681, 0.67], [7.953, 6.656, 1.167], [2.496, 1.947, 0.261], [4.774, 3.977, 1.641], [6.91, 5.188, 3.245], [10.476, 3.217, 9.897], [1.045, 1.462, 4.859], [3.262, 5.668, 6.547], [6.222, 7.158, 5.484], [3.298, 0.384, 4.878], [2.05, 6.049, 2.946], [6.322, 4.666, 5.907], [9.82, 2.333, 3.594], [8.584, 7.839, 3.98], [2.756, 8.702, 3.585], [9.196, 4.487, 5.121], [5.767, 8.813, 10.527], [10.126, 10.541, 7.589], [0.097, 3.657, 7.111], [8.285, 9.489, 1.502], [8.052, 10.497, 4.176], [4.469, 0.926, 7.682], [10.404, 10.67, 10.454], [5.811, 3.324, 7.804], [7.177, 10.498, 9.184], [2.58, 3.627, 9.078], [4.542, 2.901, 4.795], [6.694, 1.365, 6.511], [2.852, 10.4, 9.42], [2.689, 2.097, 2.996]], "Sn": [[3.708, 5.721, 1.815], [9.729, 6.514, 8.689], [4.34, 10.174, 3.366], [3.859, 10.093, 6.575], [3.088, 1.661, 8.995], [6.757, 8.537, 8.493], [2.661, 6.927, 4.772], [1.946, 4.367, 7.316], [8.518, 10.752, 10.679], [3.783, 8.955, 10.373], [9.755, 6.397, 4.916], [6.701, 8.121, 1.359], [9.608, 9.561, 3.258], [1.668, 6.675, 10.148], [1.693, 9.025, 1.855], [6.308, 1.479, 8.568], [6.96, 8.856, 4.879], [4.179, 2.048, 1.361], [0.822, 10.031, 8.963], [8.421, 3.761, 3.382], [8.534, 3.341, 10.379]]}}, "run_times": ["r²SCAN response to a field in our DFT code, 4 runs (102 atoms): 28 to 37 s each on one H100."]}